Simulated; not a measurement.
{"formula": "NdAg2In", "space_group": "Fm-3m", "property": "phonon spectrum", "method": {"name": "harmonic phonons by finite displacements in r²SCAN", "program": "Our DFT code for the forces and phonopy 4.13 for the interpolation, with our own scripts for the force constants and sums", "known_error": "In our tests on crystals that r²SCAN makes metals without moments, the entropy at 298 K was typically 2% from the measured one and at worst 13% too low (13 crystals), the highest optical frequency at Γ, without any longitudinal shift, typically 4% and at worst 14% (14), and the zone's boundary wasn't tested."}, "notes": ["The force constants are from frozen waves at 3 distinct wavevectors, on a superlattice that is at least 10 Å across. The softest waves were calculated again with more k-points.", "The electrons are smeared by 0.15 eV, which weakens any anomaly that comes from the Fermi surface.", "The sums over the modes are given whether or not the crystal survives to each temperature, and leave out anharmonicity, thermal expansion and the electrons' part.", "The sums also lack the part of the 4f electrons that are held in the core.", "The k-points can move a metal's low modes far: in our tests a denser mesh raised one by half in one metal, and made a large imaginary one real in another.", "An instability that the Fermi surface causes between the calculated wavevectors could be missed, as could a weak one to a uniform strain.", "The Debye temperature is that of a Debye spectrum with the same mean frequency, and can lie far from the usual one, which rests on the sound waves.", "The dispersion's lines are in the reciprocal axes of the conventional cell, and run from Γ up to the wave that doubles the primitive cell. A point with * is interpolated, which is least sure for the lowest branches, and can make a real mode imaginary.", "Our tests of these vibrations against measurement had no crystal with a partly filled 4f shell in the core.", "The remaining notes are on the crystal's structure and ground state.", "Nd is calculated as trivalent, with its 4f electrons held in the core, so their moment and levels are left out. Its PAW file is pslibrary's, regenerated with an added f projector that was set by agreement with VASP."], "values": {"has_imaginary_modes": false, "highest_frequency_cm-1": 146, "optical_frequencies_at_gamma_cm-1": [86, 86, 86, 99, 99, 99, 135, 135, 135], "frequencies_at_zone_boundary_cm-1": {"X": [16, 16, 81, 86, 87, 87, 88, 91, 91, 124, 146, 146], "L": [45, 45, 62, 69, 69, 74, 106, 108, 108, 134, 138, 138]}, "dispersion_cm-1": {"(ζ, 0, 0)": {"ζ = 0": [0, 0, 0, 86, 86, 86, 99, 99, 99, 135, 135, 135], "ζ = 1/4*": [23, 23, 36, 78, 78, 85, 99, 102, 102, 133, 137, 137], "ζ = 1/2*": [37, 37, 65, 69, 69, 84, 96, 103, 103, 127, 142, 142], "ζ = 3/4*": [28, 28, 76, 76, 82, 82, 91, 98, 98, 124, 145, 145], "ζ = 1": [16, 16, 81, 86, 87, 87, 88, 91, 91, 124, 146, 146]}, "(ζ, ζ, 0)": {"ζ = 0": [0, 0, 0, 86, 86, 86, 99, 99, 99, 135, 135, 135], "ζ = 1/4*": [22, 31, 51, 74, 75, 86, 100, 101, 103, 135, 136, 139], "ζ = 1/2*": [32, 47, 50, 73, 84, 85, 97, 100, 101, 135, 139, 141], "ζ = 3/4*": [25, 42, 68, 70, 81, 86, 90, 93, 108, 133, 141, 144], "ζ = 1": [16, 16, 81, 86, 87, 87, 88, 91, 91, 124, 146, 146]}, "(ζ, ζ, ζ)": {"ζ = 0": [0, 0, 0, 86, 86, 86, 99, 99, 99, 135, 135, 135], "ζ = 1/8*": [17, 17, 35, 78, 83, 83, 101, 101, 101, 136, 136, 136], "ζ = 1/4*": [31, 31, 55, 77, 77, 77, 98, 104, 104, 136, 137, 137], "ζ = 3/8*": [41, 41, 57, 72, 72, 85, 98, 107, 107, 136, 138, 138], "ζ = 1/2": [45, 45, 62, 69, 69, 74, 106, 108, 108, 134, 138, 138]}}, "density_of_states": {"bin_width_cm-1": 10, "percent_of_modes": [0, 0, 3, 8, 6, 6, 3, 12, 13, 12, 12, 0, 1, 13, 10]}, "mean_frequency_cm-1": 90, "mean_frequency_by_element_cm-1": {"Nd": 108, "Ag": 79, "In": 93}, "debye_temperature_of_the_mean_frequency_K": 173, "widest_gap_cm-1": 12, "branch_groups": [{"branches": 9, "range_cm-1": [0, 112], "kinetic_energy_percent": {"Ag": 57, "In": 31, "Nd": 12}}, {"branches": 3, "range_cm-1": [124, 146], "kinetic_energy_percent": {"Nd": 64, "Ag": 29}}], "zero_point_energy_meV_per_atom": 16.7, "vibrational_free_energy_meV_per_atom": {"50 K": 15, "100 K": 6, "200 K": -26, "298 K": -71, "600 K": -252, "1000 K": -553}, "vibrational_entropy_J_per_K_mol_atoms": {"50 K": 9.9, "100 K": 22.7, "200 K": 38.6, "298 K": 48.3, "600 K": 65.6, "1000 K": 78.3}, "isochoric_heat_capacity_J_per_K_mol_atoms": {"50 K": 14.8, "100 K": 21.4, "200 K": 24.0, "298 K": 24.5, "600 K": 24.8, "1000 K": 24.9}, "isochoric_specific_heat_at_298_K_J_per_g_K": 0.206, "mean_on_site_force_constant_N_per_m": {"Nd": 115, "Ag": 47, "In": 62}, "rms_displacement_along_one_axis_at_298_K_Å": {"Nd": 0.112, "Ag": 0.143, "In": 0.102}, "rms_displacement_along_one_axis_at_0_K_Å": {"Nd": 0.038, "Ag": 0.049, "In": 0.041}}, "structure": {"cell": {"a": 7.086}, "sites": [["Nd", "4a", 0, 0, 0], ["Ag", "8c", 0.25, 0.25, 0.25], ["In", "4b", 0.5, 0.5, 0.5]], "relaxed_in": "r²SCAN", "starting_structure": "a measured one from the Crystallography Open Database"}, "ground_state": {"method": "r²SCAN", "program": "our DFT code", "energy_above_hull_meV_per_atom": 0, "magnetic_order_without_4f_moments": "none"}, "notes_on_the_results": {"notes": ["The zone's boundary is listed only where a wave doubles the cell. The softest mode there has 69% of its kinetic energy on Ag and 27% on Nd, and moves the atoms mostly across the wavevector. Ag moves furthest."]}, "run_times": {"this_property": ["Our DFT code, r²SCAN single point, 2 runs (4 atoms): 20 s (12×12×12 k-mesh) and 34 s (16×16×16 k-mesh) on 4 vCPUs (Intel Xeon).", "Our DFT code, r²SCAN single point, 8 runs: from 37 s (4 atoms, 12×12×12 k-mesh) to 3.4 min (8 atoms, 2,048 k-points) on 16 vCPUs (Intel Xeon), summing to 14 min.", "phonopy, phonon spectrum and thermal properties from given force constants (4 atoms): 1 s on 4 vCPUs (AMD EPYC).", "phonopy, phonon density of states from given force constants (4 atoms): 1 s on 4 vCPUs (AMD EPYC).", "phonopy, phonon dispersion from given force constants (4 atoms): 2 s on 4 vCPUs (AMD EPYC).", "Together these used 3.8 vCPU-hours."]}}